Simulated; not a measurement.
{"formula": "BaAu3In", "space_group": "Cmcm", "property": "optical response and colour of a metal", "method": {"name": "r²SCAN", "program": "dft", "known_error": "In our tests on 21 metals, its reflectance near 633 nm missed the measured one by 4 percentage points in the median, but by 19 to 28 in copper, TiN and AuAl₂, and in an earlier test by 38 in VN."}, "notes": ["The spectrum is that of independent particles, without local fields or spin–orbit coupling. The free electrons' damping isn't calculated, but taken as 0.1 eV. The transitions between bands are smeared by 0.1 eV, and their lifetimes, which would smooth peaks and dips, are left out.", "A reflectance is a flat surface's at normal incidence, and the colour is that of its mirror reflection in daylight. They and ε are means over polarisations. The film is free-standing and has that mean ε, and the sunlight is AM1.5G. The sphere is far smaller than the wavelength, and a value for a range is a mean over photon energy. The dip is the lowest clear local minimum from 390 to 750 nm, and its place is only rough.", "r²SCAN puts the filled d bands of Au too high, so any transitions from them begin too low, in a true metal by some tenths of an eV.", "The lowest plasmon is taken as the first energy at which ε₁ rises through zero with an ε₂ under 2, or under 5 if that zero is sharp."], "structure": {"cell": {"a": 4.119, "b": 27.226, "c": 4.584}, "sites": [["Ba", "4c", 0, 0.0796, 0.25], ["Au", "4c", 0, 0.368, 0.25], ["Au", "4c", 0, 0.4707, 0.25], ["Au", "4c", 0, 0.6948, 0.25], ["In", "4c", 0, 0.7949, 0.25]], "relaxed_in": "r²SCAN", "starting_structure": "a calculated one from the Alexandria database"}, "values": {"unscreened_plasma_energy_of_free_electrons_eV": 3.86, "least_unscreened_plasma_energy_over_polarisations_eV": 3.31, "polarisation_of_plasmon_and_onset": "along c", "lowest_plasmon_eV": null, "interband_onset_eV": null, "reflectance_percent": {"450 nm": 55, "550 nm": 70, "633 nm": 67, "650 nm": 66}, "permittivity_at_633_nm": {"ε1": -12, "ε2": 18}, "dip_in_reflectance": {"wavelength_nm": 670, "reflectance_percent": 65}, "interband_ε2": {"0.5 eV": 77, "0.75 eV": 57, "1 eV": 44, "1.25 eV": 28, "1.5 eV": 25, "2 eV": 17, "3 eV": 6.1, "5 eV": 4.7}, "plasmonic_quality_−ε1/ε2_at_633_nm": 0.67, "colour_CIELAB": {"L*": 86, "a*": -4, "b*": 11, "C*": 12}, "sunlight_absorbed_by_an_opaque_piece_percent": 33, "daylight_through_a_10_nm_film_percent": 33, "width_of_hyperbolic_range_eV": 0.0, "absorption_of_a_small_sphere_in_water_um2_per_um3": {"400 to 700 nm": 28, "700 to 1350 nm": 4.9}, "mean_interband_ε2_from_800_to_2500_nm": 44}, "ground_state": {"method": "r²SCAN", "program": "dft", "energy_above_hull_meV_per_atom": 50, "magnetic_order": "none"}, "notes_on_the_results": {"notes": ["The free electrons' plasma energy is 3.86 eV (3.8 along a, 3.3 along b and 4.4 along c). The plasmon is given for light polarised along c, where the crystal conducts best. That polarisation's ε₁ first rises through zero at 7.87 eV, but with an ε₂ of 2.2 that is too damped to count as a plasmon. With such a loss a zero counts only if its width is under a fifth of its energy, and this one's width is 5.58 eV. That polarisation has no plasmon up to 20 eV.", "Up to 8 eV, the mean ε₂ of the transitions between bands has a local peak of 6.2 at 4.2 eV. For light polarised along c, the ε₂ of the transitions between bands is already over 1 at 0.3 eV, the lowest energy that is looked at, so no onset is given.", "At 633 nm, by axis, ε is −8.3 + 16i along a, −18 + 18i along b and −10 + 20i along c. Depending on the polarisation, it reflects 62% along a, 75% along b and 65% along c, a contrast of 12 points by the unrounded values.", "Between 0.5 and 5 eV, a small sphere of it in water absorbs with its most prominent peak at 3.44 eV, where its cross-section for each volume is 67 μm² per μm³ and ε is −2.1 + 4.0i for the polarisation that absorbs most. By 5 eV that cross-section has risen further, to 89. The sphere's plasmon needs ε₁ near −3.5 and a small ε₂.", "From 3.58 eV to 5.25 eV, ε₁ is negative for one polarisation and positive for another, and that is the widest of several such stretches. But to count as hyperbolic it has to be larger in size than ε₂ in both, and no such range is 0.05 eV wide. Within that stretch it comes nearest at 3.84 eV, where ε is 1.5 + 4.6i along a, −0.08 + 5.2i along b and −1.9 + 6.0i along c."]}, "run_times": {"this_property": ["r²SCAN single point with independent-particle optics (10 atoms, 384 k-points, 192-point k-mesh for the optics, 165 bands, k·p interpolation between the k-points): 3.2 min on 4 vCPUs (AMD EPYC)."]}}